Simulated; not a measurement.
{"formula": "ZnAl2S4", "space_group": "I-42m", "property": "band gap", "method": {"name": "HSE06, without phonons or spin–orbit coupling, but for the values that name the coupling", "program": "dft", "known_error": "In our tests on crystals other than halides to which it gave 4 to 6 eV, HSE06 missed 14 measured band gaps by 0.4 eV on average, nearly always too narrow, and 28 edges of absorption by as much, either way."}, "notes": ["Coordinates of k are in the reciprocal axes of the conventional cell."], "values": {"band_gap_eV": 4.06, "gap_type": "direct", "valence_top_at": "Γ", "conduction_bottom_at": "Γ", "least_direct_gap_eV": 4.06, "band_gap_with_spin_orbit_eV": 4.04}, "measured": ["Measured on ZnAl2S4 (layered hexagonal): band gap 4.36 eV."], "structure": {"cell": {"a": 5.182, "c": 10.794}, "sites": [["Zn", "2a", 0, 0, 0], ["Al", "4d", 0, 0.5, 0.25], ["S", "8i", 0.2416, 0.2416, 0.374]], "relaxed_in": "r²SCAN", "starting_structure": "a calculated one from the Alexandria database"}, "ground_state": {"method": "r²SCAN", "program": "dft", "energy_above_hull_meV_per_atom": 15, "band_gap_eV": 3.48, "magnetic_order": "none"}, "notes_on_the_results": {"notes": ["The valence bands are as high at a point near k = (0.14, 0.14, 0), to within 0.01 eV.", "The gap with spin–orbit coupling is HSE06's, less the 0.02 eV that the coupling takes from the gap in r²SCAN on this structure.", "The remaining notes are on the crystal's structure and ground state.", "The crystal lies 15 meV per atom above another structure of this formula, a measured one (COD 2310489) in space group Fd-3m."]}, "run_times": {"this_property": ["HSE06 single point with band energies (7 atoms, 32 k-points, bands at 2 k-points): 8 s on 16 vCPUs (Intel Xeon).", "r²SCAN+SOC single point with band energies (7 atoms, 75 k-points, with a search for the band edges over many further k-points): 15 s on 16 vCPUs (AMD EPYC).", "Together these used 6.1 vCPU-minutes.", "Of these, the runs added for a study of the band edges with spin–orbit coupling (methods run: r²SCAN+SOC) used 4.0 vCPU-minutes.", "A calculation may also rest on runs that weren't added for it."]}}